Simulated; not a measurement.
{"formula": "FeSc2VO6", "space_group": "P1", "property": "electric field gradients and quadrupole couplings", "method": {"name": "r²SCAN+U (U = 2.5 eV on Fe and 1 eV on V)", "program": "dft", "known_error": "In our tests on 74 crystals, none a known magnet or with a U, 83 quadrupole couplings lay typically 10% from the measured ones, but small ones can be far off, and in four salts with nearly degenerate d orbitals Fe's Mössbauer splittings were mostly 1.6 to 3 times too large."}, "notes": ["The gradients are for atoms at rest. Vzz is the tensor's principal value of largest size. A coupling is the size of eQVzz/h, for the isotope's tabulated quadrupole moment Q (Stone, IAEA, INDC(NDS)-0833, 2021). A site's number counts its element's sites in the structure's order.", "The gradients are those of the magnetic state, whose order, uneven filling of the orbitals or slight distortion can give a site a gradient or an asymmetry that the structure's symmetry forbids. Where it makes a site's atoms differ, the largest is given. An NQR line leaves out the hyperfine field of that order, which would split it.", "The remaining notes are on the crystal's structure and ground state.", "In our tests on oxides, the gap in r²SCAN with a U missed measured ones by 0.5 eV on average, and was about as often too wide as too narrow.", "r²SCAN+U can choose the wrong magnetic order, or give one to a crystal that really has none."], "caution": "Some of these results are doubtful; see the notes after them.", "values": {"sites": {"Fe": {"Vzz_1e21_V_per_m2": 14.8, "asymmetry": 0.22}, "Sc1": {"Vzz_1e21_V_per_m2": 3.23, "asymmetry": 0.22, "isotope": "45Sc", "quadrupole_coupling_size_MHz": 17.2, "highest_NQR_line_MHz": 3.67}, "Sc2": {"Vzz_1e21_V_per_m2": -2.27, "asymmetry": 0.62, "isotope": "45Sc", "quadrupole_coupling_size_MHz": 12.1, "highest_NQR_line_MHz": 2.49}, "V": {"Vzz_1e21_V_per_m2": 5.87, "asymmetry": 0.34, "Vzz_axis": "towards a neighbouring O", "isotope": "51V", "quadrupole_coupling_size_MHz": 7.38, "highest_NQR_line_MHz": 1.56}, "O1": {"Vzz_1e21_V_per_m2": 3.71, "asymmetry": 0.4, "isotope": "17O", "quadrupole_coupling_size_MHz": 2.29, "highest_NQR_line_MHz": 0.668}, "O2": {"Vzz_1e21_V_per_m2": 3.4, "asymmetry": 0.54, "isotope": "17O", "quadrupole_coupling_size_MHz": 2.11, "highest_NQR_line_MHz": 0.601}, "O3": {"Vzz_1e21_V_per_m2": 3.61, "asymmetry": 0.81, "isotope": "17O", "quadrupole_coupling_size_MHz": 2.23, "highest_NQR_line_MHz": 0.61}, "O4": {"Vzz_1e21_V_per_m2": 3.97, "asymmetry": 0.32, "isotope": "17O", "quadrupole_coupling_size_MHz": 2.46, "highest_NQR_line_MHz": 0.723}, "O5": {"Vzz_1e21_V_per_m2": -1.92, "asymmetry": 0.91, "isotope": "17O", "quadrupole_coupling_size_MHz": 1.19, "highest_NQR_line_MHz": 0.32}, "O6": {"Vzz_1e21_V_per_m2": 3.99, "asymmetry": 0.35, "isotope": "17O", "quadrupole_coupling_size_MHz": 2.47, "highest_NQR_line_MHz": 0.723}}}, "structure": {"cell": {"a": 5.151, "b": 5.219, "c": 5.519, "alpha": 117.47, "beta": 90.75, "gamma": 118.95}, "sites": [["Fe", "1a", 0, 0, 0], ["Sc", "1a", 0.2142, 0.4402, 0.6384], ["Sc", "1a", 0.7118, 0.4327, 0.1421], ["V", "1a", 0.5079, 0.0196, 0.5244], ["O", "1a", 0.1335, 0.5621, 0.3364], ["O", "1a", 0.3147, 0.2073, 0.8055], ["O", "1a", 0.3926, 0.1908, 0.3199], ["O", "1a", 0.6101, 0.9263, 0.8227], ["O", "1a", 0.7644, 0.9229, 0.3389], ["O", "1a", 0.8876, 0.4989, 0.8116]], "relaxed_in": "r²SCAN+U (U = 2.5 eV on Fe and 1 eV on V)", "starting_structure": "a calculated one from the Alexandria database"}, "ground_state": {"method": "r²SCAN+U", "program": "dft", "energy_above_hull_meV_per_atom": 49, "magnetic_order": "antiferromagnetic"}, "notes_on_the_results": {"notes": ["By Löwdin's projections, V's d orbitals hold 3.16 electrons, and dxy + dx²−y² − (dxz + dyz)/2 − dz² is +0.57, with z along the axis of Vzz. These counts move charge from anions to cations, so they compare only between sites with like neighbours, and to about 0.03 electron. A positive imbalance makes Vzz more positive, but uneven p orbitals, which aren't counted, often outweigh it.", "Where the asymmetry is near 1, Vzz's sign and axis say little.", "The remaining notes are on the crystal's structure and ground state.", "The electrons with a U may settle in several states, and this is the lowest that a search found in this cell."]}, "run_times": {"this_property": ["r²SCAN+U single point with electric field gradients (20 atoms, 192 k-points, spin-polarised): 1.7 min on 16 vCPUs (AMD EPYC).", "r²SCAN+U single point (20 atoms, 192 k-points, spin-polarised): 1.7 min on 16 vCPUs (AMD EPYC).", "Together these used 55 vCPU-minutes."]}}